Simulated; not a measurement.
{"formula": "Cs2U2O7", "space_group": "C2/m", "property": "lattice thermal conductivity", "of": {"temperature_K": 600}, "method": {"name": "the phonons' Boltzmann equation with three-phonon, four-phonon and isotope scattering, and wave-like tunnelling between branches, on forces from r²SCAN", "program": "The DFT code, phono3py 4.13 and FourPhonon 1.3, with our own scripts for the force constants", "known_error": "In our tests near 300 K, some in PBEsol, crystals that were too anharmonic for this method or had imaginary modes came out at 0.3 to 4 times the measured value."}, "notes": ["The crystal is taken as perfectly ordered, and any mixing of its elements on one kind of site, as in a solid solution, would usually lower the conductivity, and greatly if their masses differ widely.", "Wavevectors q are in the reciprocal axes of the conventional cell.", "The vibrations are calculated without spin–orbit coupling, which can shift them with such heavy atoms.", "The remaining notes are on the crystal's structure and ground state.", "Where empty 5f levels set the gap, that in r²SCAN can be far narrower than a hybrid functional's, and we haven't tested it against measurement.", "With spin–orbit coupling a gap in r²SCAN is usually too narrow, so it needn't be nearer the real one than the gap without."], "caution": "Some of these results are doubtful; see the notes after them.", "values": {"conductivity_W_per_m_K": null}, "structure": {"cell": {"a": 14.574, "b": 4.338, "c": 7.552, "beta": 113.6}, "sites": [["Cs", "4i", 0.3977, 0, 0.5846], ["U", "4i", 0.1473, 0, 0.9917], ["O", "2a", 0, 0, 0], ["O", "4i", 0.089, 0, 0.7241], ["O", "4i", 0.1997, 0, 0.2591], ["O", "4i", 0.3094, 0, 0.0044]], "relaxed_in": "r²SCAN", "starting_structure": "a calculated one from the Materials Project"}, "ground_state": {"method": "r²SCAN", "program": "dft", "energy_above_hull_meV_per_atom": 7, "magnetic_order": "none"}, "notes_on_the_results": {"notes": ["The conductivity isn't settled, since at 600 K the calculated widths of its phonons are on average 11.2% of their frequencies, and we trust this perturbation theory only up to 8%. Without four-phonon scattering, whose calculated rates are unsure once they are so high, the mean width would be 6.1%. The fitted force constants give no imaginary phonon.", "The solution itself came to 0.90 W/(m K), as a mean over directions. That and the figures below may be far off, and count as no values. In our tests, crystals that were too anharmonic mostly came out at 0.4 to 0.9 times their measured conductivities, but CuI at 4 times. The force constants were fitted to the forces in 128 randomly displaced supercells, with Born charges found by perturbation theory with r²SCAN.", "By direction, the solution came to 1.12 W/(m K) along a, 1.03 along b and 0.65 along c, and its principal values are 0.56, 1.03 and 1.12. The lowest lies along the normal to a and b.", "The heat capacity is 1.97 MJ/(m³ K). In displacements as large as classical thermal motion's, the cubic forces are 22% of the harmonic ones. The strongest bonds set that figure, which says little of a loosely held atom. Over all the modes, most of which carry little heat, the phonons' widths are on average 11.2% of their frequencies, and would be 6.1% without four-phonon scattering. Four-phonon collisions make 38% of the scattering of those that carry the heat.", "Half of the heat is carried by phonons below 113 cm⁻¹, and nine tenths below 777, in a spectrum that reaches 874 and whose widest gap runs from 585 to 724. Half is carried by free paths of over 1.0 nm, in modes that hold 6.7% of the heat capacity. Half is carried by phonons that are faster than 2.0 km/s, and half by those that live longer than 0.39 ps. These medians follow whichever modes still carry the heat, so more scattering can raise them.", "By frequency, in steps of 100 cm⁻¹ from zero, the shares of the heat are 47, 17, 5, 11, 5, 4, 0, 7 and 6%. By branch, counted from the lowest at each wavevector, the first 6 carry 7, 13, 11, 2, 2 and 3%, and the other 27 together 62%.", "These are the 8 modes with the largest shares of the heat on this mesh of 910 wavevectors, each with its number of equivalent wavevectors, its frequency, speed and lifetime, and their joint share: branch 3 at q = (1/5, 0, −1/7), ×2, 24 cm⁻¹, 4.3 km/s, 4.8 ps, 1.4%; branch 3 at q = (1/5, 0, 0), ×2, 23 cm⁻¹, 4.5 km/s, 5.4 ps, 1.3%; branch 3 at q = (0, 1/13, 0), ×2, 25 cm⁻¹, 3.9 km/s, 5.2 ps, 1.2%; branch 2 at q = (1/5, 1/13, 0), ×4, 17 cm⁻¹, 2.2 km/s, 9.5 ps, 1.1%; branch 3 at q = (0, 0, 1/7), ×2, 19 cm⁻¹, 2.6 km/s, 10 ps, 1.1%; branch 33 at q = (1/5, 0, 0), ×2, 793 cm⁻¹, 19 km/s, 0.39 ps, 1.0%; branch 2 at q = (1/5, 1/13, −1/7), ×4, 18 cm⁻¹, 2.1 km/s, 7.6 ps, 0.9%; branch 3 at q = (0, 1/13, 1/7), ×4, 28 cm⁻¹, 3.3 km/s, 3.0 ps, 0.9%. The modes nearest Γ also stand for the longer waves that the mesh misses, so their shares, and those of the lowest frequencies, depend on the mesh. The four-phonon rates are sampled at random, so the lifetime and share of a mode that is scattered mostly that way can be far off.", "It would be 61% higher without four-phonon scattering, the same with one isotope of each element, and 1% lower by relaxation times, which treat every collision as resisting the flow. Tunnelling between modes gives 42% of it, or 0.38 W/(m K), which is left out of the shares of the heat above. Our own correction for the longest sound waves, which phono3py's mesh samples poorly, gives 3% of the conductivity. In grains of 100 nm, whose walls scatter every phonon, it is 0.88 W/(m K), or 98% as much. That includes 0.38 W/(m K) of tunnelling, which was calculated again with the walls' scattering added to the modes' widths. Of the heat in those grains, tunnelling aside, half is carried below 122 cm⁻¹ and nine tenths below 779, and the lowest three branches carry 29%. With tunnelling, the conductivity within such a grain is 1.09 W/(m K) along a, 1.01 along b and 0.63 along c. Tunnelling isn't calculated again for the mean values without four-phonon scattering and with one isotope of each element, but is held at 0.38 W/(m K).", "By the fitted force constants, the lowest optical mode at Γ is 43 cm⁻¹, moving the atoms mostly along b, with 98% of its kinetic energy on Cs; and the lowest mode of the waves that double the cell, at q = (0, 0, 1/2), is 24 cm⁻¹, moving the atoms mostly along b, with 61% of its kinetic energy on U, 25% on Cs and 14% on O. Under 40 cm⁻¹ the fit can be off by tens of cm⁻¹, and can hide a weak instability. A mode can be low because its atoms are heavy, so these shares needn't show which atom is held most loosely.", "At 600 K its phonons are strongly damped. Heat then also shifts their frequencies, which is left out, and can change the value by a third or more.", "A separate calculation of its harmonic spectrum, by frozen waves, found no imaginary mode at its own wavevectors.", "The remaining notes are on the crystal's structure and ground state.", "The crystal lies 7 meV per atom above another structure of this formula, one built by analogy with a form of Ba₂U₂O₇, in space group Imma."]}, "run_times": {"this_property": ["Drawing of randomly displaced supercells: 1 s on 4 vCPUs (AMD EPYC).", "r²SCAN single point, 102 runs: from 22 s (44 atoms, 2×2×2 k-mesh) to 1.7 min (55 atoms, 12 k-points) on 16 vCPUs (AMD EPYC), summing to 75 min.", "r²SCAN single point, 30 runs: from 40 s (33 atoms, 2×2×2 k-mesh) to 1.8 min (55 atoms, 4 k-points) on 4 vCPUs (AMD EPYC), summing to 33 min.", "r²SCAN DFPT permittivity and Born charges with their ground state (11 atoms, 72 k-points, 288-point k-mesh for the field's response in a reduced basis, 480-point k-mesh for the sum of the electric susceptibility): 2.8 min on 16 vCPUs (AMD EPYC).", "phono3py and FourPhonon, phonon Boltzmann transport with three-phonon scattering and randomly sampled four-phonon processes, after a fit of force constants to given forces (11 atoms, 910 three-phonon q-points): 7.2 min on 16 vCPUs (AMD EPYC).", "Together these used 25 vCPU-hours."]}}